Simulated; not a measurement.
{"formula": "V6CoGe", "space_group": "Pm-3", "property": "magnetic ground state among collinear orders", "method": {"name": "r²SCAN", "program": "dft", "known_error": "On metals of V to Ni other than oxides and halides in our tests, it told rightly whether a magnet has a net moment or is an antiferromagnet in 82 of 96, made strong magnets' net moments 14% too large on average, and gave moments to 13 of 22 that have no magnetic order. Its competing phases and elements may have used any of our builds. Put on one zero, their energies agreed within 0.13 meV per atom in nine of ten, but about one magnetic run in fifty ended in another state."}, "notes": ["The moments are spins alone, and a site's is that within a sphere whose radius is about 0.4 of its atom's shortest bond.", "r²SCAN puts the magnetic metals Cr, Fe and Co too low in energy beside many of their compounds, so one that has been made can seem unstable, most of all where that element is among its competing phases.", "Plain r²SCAN's moments in the antiferromagnetic metals that we tested were about right where the measured ones are large, but 1 to 2 μB too high where those are about 2 μB or less. Plain r²SCAN also gives moments, small or large, to many metals that have no magnetic order."], "caution": "Some of these results are doubtful; see the notes after them.", "values": {"magnetic_order": "antiferromagnetic", "kind_of_order_is_decided_in_this_method": true, "net_moment_μB_per_formula_unit": 0.0, "site_moments_μB": {"V": [0.18, -0.18, 0.0], "Co": [1.02, -1.02]}, "list_of_orders": [{"order": "the ground state's order (spins opposed in 1/3 of the Co–Co pairs at 4.68 Å)", "energy_meV_per_magnetic_atom": -16.1}, {"order": "parallel spins (0.8 μB on Co)", "energy_meV_per_magnetic_atom": 0}, {"order": "spins opposed in all of the Co–Co pairs at 4.68 Å (0.8 μB on Co)", "energy_meV_per_magnetic_atom": 1.1}, {"order": "no moments", "energy_meV_per_magnetic_atom": 6.0}]}, "structure": {"cell": {"a": 4.683}, "sites": [["V", "6f", 0.2432, 0, 0.5], ["Co", "1a", 0, 0, 0], ["Ge", "1b", 0.5, 0.5, 0.5]], "relaxed_in": "r²SCAN", "starting_structure": "a calculated one, made by putting other elements into a structure from the Materials Project or the Crystallography Open Database and relaxing it with the learned potential PET-OMat"}, "ground_state": {"method": "r²SCAN", "program": "dft", "energy_above_hull_meV_per_atom": 39}, "notes_on_the_results": {"notes": ["By their coarse meshes of k-points, the list's energies can be several meV off.", "Spins are opposed in 1/3 of the Co–Co pairs at 4.68 Å and in 2/3 at 6.62 Å. The spins form alternating (100) layers, 4.7 Å apart.", "This is the lowest state found from 15 collinear starts. The list's distances and energies, per Co, are from rougher runs with fewer k-points, on the structure relaxed from parallel spins. With the two compared states relaxed and with the full k-points, this state lies 18.5 meV per Co below parallel spins.", "In its magnetic order, a distortion strains the crystal by up to 0.3%, which is averaged out in the structure that is given."]}}